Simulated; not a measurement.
{"formula": "MoSeS", "space_group": "P-6m2", "property": "point defect", "of": {"defect": "N on S's site"}, "method": {"name": "HSE06 supercell at one k-point, with the atoms held where r²SCAN+rVV10 left them after a search in PBEsol, and corrected for its size", "program": "VASP 6.6.1, with our DFT code for the band gap and the permittivities, and pydefect 0.10.1 for the correction", "known_error": "Only two deep acceptors' levels were checked, which were 0.06 and 0.13 eV deeper than measured."}, "notes": ["Charges from +1 to −1 were calculated, in a supercell of 54 atoms whose images lie 9.7 Å apart. There, at one mean-value k-point, away from Γ, VASP relaxed seven defect structures with PBEsol, and then, with r²SCAN+rVV10, the best at each charge that the defect held. A relaxation stops, often at its first step in the second functional, once it is predicted to gain under 4 meV more in the first or 8 meV in the second, and that gain is counted. One that runs out of steps may have up to 50 meV left. The size correction (after Kumagai and Oba) uses a static permittivity of 6.4 to 15.8 by axis.", "Only the nearest neighbours are listed, so longer bonds may be left out."], "caution": "Some of these results are doubtful; see the notes after them.", "values": {"host_band_gap_eV": 0.99, "stable_charges": [0, -1], "transition_levels": [{"charges": "0/-1", "above_valence_band_eV": null, "below_conduction_band_eV": null}]}, "structure": {"cell": {"a": 3.237, "c": 12.766}, "sites": [["Mo", "1a", 0, 0, 0], ["Mo", "1d", "1/3", "2/3", 0.5], ["Se", "2g", 0, 0, 0.3683], ["S", "2h", "1/3", "2/3", 0.1204]], "relaxed_in": "r²SCAN+rVV10", "starting_structure": "a calculated one from the Alexandria database"}, "ground_state": {"method": "r²SCAN+rVV10", "program": "our DFT code", "energy_above_hull_meV_per_atom": 13, "magnetic_order": "none"}, "notes_on_the_results": {"notes": ["VASP then ran HSE06 on two of the defect's structures and on the perfect cell, with the atoms held. Those are the states that were stable in r²SCAN or might become so, and the hybrid hasn't tested any other charge. The valence-band top is the perfect cell's highest level, moved by r²SCAN's step from its k-point to the true top, and the gap of 1.0 eV is HSE06's by our DFT code.", "A carrier is widely spread in the hybrid. In so small a cell its exchange with itself and the size correction then make its level too deep, so that isn't settled. In our tests such acceptors came out 0.15 to 0.35 eV deeper than measured.", "As the Fermi level rises through the gap, the defect's charge goes from 0 to −1. (0/−1) isn't settled, and came out 0.45 eV above the valence-band top and 0.53 eV below the conduction-band bottom. No positive state was found to be stable in the gap.", "Counting from the valence-band top, the study from r²SCAN+rVV10's energies, in the same gap, has (0/−1) not settled.", "At a charge of −1, it has 3 Mo at 2.03 Å, where S had 3 Mo at 2.42 Å, and lies 0.5 Å off the site. At a charge of 0, with one unpaired electron and 64% of the atoms' spin on three Mo and one N, it has 3 Mo at 2.02 Å, where S had 3 Mo at 2.42 Å, and lies 0.5 Å off the site.", "At a charge of 0 a carrier has a wide orbital, which in so small a cell gains up to 0.13 eV too much by exchange with itself, so it may be bound that much less.", "The remaining notes are on the crystal's structure and ground state.", "At its size, the gap in r²SCAN+rVV10 is typically 20 to 40% too narrow, by our tests, and can be under half the real one."]}, "run_times": {"this_property": ["Our DFT code, r²SCAN single point, 2 runs (6 atoms): 5 s (98 k-points) and 7 s (432 k-points) on 4 vCPUs (AMD EPYC).", "Our DFT code, r²SCAN single point with band energies, 3 runs (6 atoms): from 6 s (300 k-points, bands at 13 k-points) to 13 s (300 k-points, bands at 124 k-points) on 4 vCPUs (AMD EPYC), summing to 30 s.", "Our DFT code, HSE06 single point with band energies (6 atoms, 243 k-points, bands at 2 k-points): 40 s on 16 vCPUs (AMD EPYC).", "Our DFT code, HSE06 single point (6 atoms, 243 k-points): 28 s on 16 vCPUs (AMD EPYC).", "Our DFT code, r²SCAN DFPT Γ-point phonons, permittivity and Born charges with their ground state (6 atoms, 300 k-points, further k-points of its own for the field's response): 24 s on 16 vCPUs (AMD EPYC).", "pydefect, finite-size charge corrections, 11 runs: 2 to 3 s each on 4 vCPUs (AMD EPYC), summing to 26 s.", "Its runs, timed or not, include those on the perfect crystal, and the semilocal search for the defect's structures."]}}